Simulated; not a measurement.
{"formula": "SbO2F", "space_group": "Pnna", "property": "elastic stiffness", "method": {"name": "r²SCAN, from the stresses under strains of about 1% with the atoms relaxed, at 0 K", "program": "dft", "known_error": "In our tests of r²SCAN on semiconductors and insulators without moments, the bulk modulus was typically 6% from the measured one (167 crystals), and the shear modulus 4%, mostly too high (57)."}, "notes": ["The constants are the independent ones, in Voigt's notation, with x along a and y in the plane of a and b.", "The first three moduli are a polycrystal's, as Hill's means of Reuss's and Voigt's bounds, and they give the sound speeds and the Debye temperature. The hydrostatic bulk modulus is a single crystal's, in the limit of zero pressure. The minimum conductivity is Cahill's estimate of what vibrations alone would carry in the same solid fully disordered, at high temperature, and isn't the crystal's.", "An elastically stable crystal can still have unstable vibrations.", "The values leave out spin–orbit coupling.", "The remaining notes are on the crystal's structure and ground state.", "The gap in r²SCAN is typically 20 to 30% too narrow, by our tests."], "caution": "Some of these results are doubtful; see the notes after them.", "structure": {"cell": {"a": 5.43, "b": 4.819, "c": 8.6}, "sites": [["Sb", "4c", 0.25, 0, 0.0664], ["O", "8e", 0.0473, 0.2205, 0.9224], ["F", "4d", 0.1326, 0.25, 0.25]], "relaxed_in": "r²SCAN", "starting_structure": "a calculated one from the Alexandria database"}, "values": {"bulk_modulus_GPa": 61.7, "shear_modulus_GPa": 28.7, "young_modulus_GPa": 74.5, "poisson_ratio": 0.3, "elastically_stable": true, "elastic_constants_GPa": {"C11": 219, "C12": 20.0, "C13": 70.2, "C22": 60.0, "C23": 31.2, "C33": 131, "C44": 37.6, "C55": 31.5, "C66": 9.3}, "density_g_per_cm3": 5.1, "hydrostatic_bulk_modulus_GPa": 50.9, "bulk_modulus_bounds_GPa": [50.9, 72.5], "shear_modulus_bounds_GPa": [22.5, 34.9], "universal_anisotropy_index": 3.2, "bulk_over_shear_modulus": 2.15, "young_moduli_along_x_y_z_GPa": [181, 52.5, 97.7], "linear_compressibilities_along_x_y_z_per_TPa": [2.3, 14.3, 2.99], "longitudinal_sound_speed_km_per_s": 4.43, "transverse_sound_speed_km_per_s": 2.37, "mean_sound_speed_km_per_s": 2.65, "debye_temperature_K": 327, "minimum_lattice_thermal_conductivity_W_per_m_K": 0.88}, "ground_state": {"method": "r²SCAN", "program": "dft", "energy_above_hull_meV_per_atom": 132, "magnetic_order": "none"}, "notes_on_the_results": {"notes": ["The crystal is so anisotropic that its polycrystal's moduli are only a rough guide.", "The remaining notes are on the crystal's structure and ground state.", "The crystal lies 132 meV per atom above another structure of this formula, one from our own calculations in space group P2_1/c, whose strongest bonds, judged by their lengths, form layers."]}, "run_times": {"this_property": ["r²SCAN relaxation in a fixed cell for the elastic constants, 7 runs (16 atoms, 90 k-points): from 7 s (2 steps) to 16 s (5 steps) on 16 vCPUs (Intel Xeon), summing to 84 s."]}}